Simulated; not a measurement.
{"material": "amorphous SiO₂/largely crystalline HfO₂ with an oxide layer of 50% Tm and 50% Zr", "family": "dipole layers between amorphous silica and largely crystalline hafnia", "design": {"dopant": "Tm", "codopant": "Zr", "share": 50}, "added_cations_1e14_per_cm2": {"Tm": 3.63, "Zr": 3.63}, "method": "Learned potentials made this structure. NEP89 quenched the two films, and PET-MAD relaxed them, and then, with every mass set to 25 u, melted the middle of the stack at 5000 K, held it at 3200 K for 4.5 ps, cooled it to 1400 K in 9 ps and then to 100 K, and relaxed it. r²SCAN in our DFT code at 500 eV (PAW, Γ point, dipole correction) then relaxed it for up to 12 steps, towards 0.12 eV/Å. Atoms tagged 0 stayed where the potentials put them, and those tagged 2 moved as one body. The undoped stacks' and crystalline oxides' values were calculated beforehand in our DFT code, with the same PAW files. A threshold shift is the vacuum step of a blank, which is the same stack with a layer of HfO₂, less this stack's. The learned potential is poor for open 4f shells, so it melted Lu in place of Tm, and only the DFT relaxation tells the two apart. There Tm is trivalent, with its 4f electrons held in the core, so their levels are left out of the gap.", "check_against_measurements": "This method missed its check: for six elements, differences between mean shifts were 0.32 V off, where 0.25 was allowed and predicting no change gives 0.44. That supports a large change's direction, and not its size. The other quantities are unchecked. No measured shift was compared for Tm. No measured shift was compared for Zr.", "limits": "There is no silicon channel, gate metal or fixed charge, and the layer was put at the interface by hand. The potentials have no explicit long-range electrostatics. PET-MAD's energies favour large dipoles more than r²SCAN's do, so it probably exaggerates differences between layers. The slab's free faces can set its gap. The melt's height is fixed by an assumed volume for each oxide, which the added thickness mostly repeats.", "note": "This is one small glass. Its step scatters from glass to glass by 0.6 to 1.2 V, depending on the layer, so only the mean of many is a prediction. A state's shares are as our DFT code divides it among the atoms, and another division would give other shares.", "caution": "Some of these results are doubtful; see the notes after them.", "zero_of_the_shifts": "The blank only adds HfO₂ to HfO₂, which should shift nothing, yet its vacuum step lies 0.26 ± 0.05 V from that of the stack with no layer, for an unknown cause. So the zero of these shifts is unsure by about that much, and those from the blank were mostly more negative than the measured ones. This layer's mean shift is negative from the blank and positive from the stack with no layer, so the calculation doesn't show which way it moves a threshold.", "threshold_shift_of_all_cells_V": {"mean": -0.135, "standard_error": 0.071, "cells": 128, "mean_from_the_stack_with_no_layer": 0.13}, "r2SCAN": {"vacuum_step_hafnia_less_silica_eV": -0.685, "slab_gap_eV": 3.653, "highest_filled_state_shares": {"Si": 0.0, "O": 0.96, "Hf": 0.04, "Zr": 0.0, "Tm": 0.01}, "lowest_empty_state_shares": {"Si": 0.49, "O": 0.5, "Hf": 0.0, "Zr": 0.01, "Tm": 0.0}, "threshold_shift_V": -1.147, "largest_force_left_eV_per_angstrom": 0.098, "dopants": {"Tm": {"effective_coordination_number": 4.97, "oxygen_bond_angstrom": 2.19, "share_of_its_oxygens_on_Si": 0.33, "share_of_its_oxygens_on_Hf": 0.67}, "Zr": {"effective_coordination_number": 5.39, "oxygen_bond_angstrom": 2.091, "share_of_its_oxygens_on_Si": 0.4, "share_of_its_oxygens_on_Hf": 0.5}}, "Si_O_Si_bridges": 39, "oxygens_on_one_Si": 17, "O_O_bonds": 0}, "structure_from_the_learned_potentials": {"cell_angstrom": [10.5, 10.5, 29.0], "elements": "Si O O O O Si O Si O O O O O O O O Si O O O O Si Si O Si Si Si Si O O O O O O O O O Si O O O Si Si O O O Si O Si Si Si Si O O Si O O O O O O O Si Si O O Si Si O Si O O Hf O O O Hf O O Hf O Hf Hf Hf O O O Hf Hf Hf O O O O O O O O O O O Hf O Hf Hf O O O Hf Hf O Hf O Hf O O O O O Hf Hf O O O O O Hf O O O O Hf Hf O Hf O O O O O O O Hf Hf O Zr Tm O O Zr Tm O O Zr O O O O Zr O O Tm O Tm O O", "tags": "1111100110011010000000000111011101111111110010011001101101101011000000012121111111212112121212121221222211211111112122222122211122122111222212221111111111111111111111", "positions_angstrom": [[2.714, 0.204, 11.108], [7.02, 5.257, 11.87], [5.99, 0.719, 17.96], [2.546, 9.39, 12.035], [4.049, 0.085, 10.213], [8.188, 0.898, 6.702], [1.486, 5.811, 5.053], [8.423, 4.838, 15.632], [1.125, 4.871, 12.22], [5.612, 6.841, 7.049], [10.018, 4.666, 8.312], [8.519, 3.643, 10.301], [8.808, 7.694, 12.567], [2.063, 1.444, 7.673], [8.868, 8.967, 10.187], [3.98, 1.221, 5.724], [5.26, 0.381, 6.295], [0.76, 6.857, 7.368], [5.217, 0.581, 7.896], [10.128, 4.132, 5.806], [8.543, 2.496, 7.028], [6.962, 6.324, 7.848], [1.515, 7.2, 5.962], [6.756, 0.891, 5.89], [4.861, 9.972, 9.004], [1.89, 7.917, 12.095], [9.412, 2.347, 10.313], [6.322, 1.006, 13.134], [9.312, 0.175, 5.728], [3.443, 4.244, 11.076], [9.041, 6.27, 10.43], [2.762, 1.536, 11.971], [3.102, 7.544, 6.176], [9.434, 1.461, 11.604], [7.768, 6.2, 16.38], [6.426, 6.925, 14.004], [6.276, 9.426, 9.607], [10.38, 9.916, 15.223], [1.499, 0.133, 9.993], [10.251, 1.772, 9.101], [6.788, 5.488, 9.261], [6.481, 5.373, 13.42], [1.259, 4.335, 5.766], [4.125, 8.691, 8.311], [1.556, 5.534, 9.651], [7.865, 5.227, 6.983], [2.407, 1.551, 6.043], [0.53, 7.901, 11.22], [9.427, 7.722, 11.122], [0.943, 5.465, 8.189], [9.067, 4.085, 7.061], [7.753, 9.144, 9.027], [5.12, 4.548, 13.602], [0.387, 9.993, 7.592], [9.332, 1.36, 13.286], [6.647, 9.996, 12.738], [1.448, 0.438, 5.347], [7.8, 1.557, 13.714], [7.586, 4.548, 14.308], [7.754, 7.709, 8.281], [5.898, 9.713, 19.903], [8.077, 10.421, 8.047], [7.827, 5.212, 10.489], [2.249, 5.321, 11.105], [0.643, 8.482, 5.409], [5.111, 9.277, 5.97], [0.287, 9.986, 5.969], [4.492, 8.036, 6.854], [2.027, 2.975, 5.309], [0.948, 0.635, 8.593], [1.867, 4.512, 7.269], [2.866, 6.785, 11.471], [8.393, 9.766, 22.408], [9.953, 0.794, 15.902], [4.512, 9.76, 23.895], [8.761, 2.83, 20.337], [2.019, 9.778, 18.61], [1.333, 3.451, 16.112], [8.624, 9.749, 20.176], [4.77, 7.969, 19.824], [6.66, 9.57, 16.113], [7.357, 6.26, 18.626], [0.558, 1.005, 23.506], [2.557, 7.769, 15.408], [7.278, 1.018, 22.125], [8.59, 6.292, 20.309], [1.74, 7.507, 13.663], [5.81, 1.012, 23.519], [10.469, 2.367, 16.988], [3.15, 6.251, 22.414], [3.327, 9.775, 20.252], [1.703, 9.753, 23.933], [8.526, 1.044, 18.264], [4.512, 6.254, 23.896], [3.389, 6.3, 20.274], [1.704, 6.25, 23.933], [5.073, 2.567, 16.482], [6.957, 6.266, 23.947], [1.707, 2.751, 23.932], [0.264, 3.054, 18.894], [4.562, 4.51, 21.931], [0.56, 8.003, 23.51], [4.558, 1.008, 21.934], [0.559, 4.503, 23.509], [2.22, 6.334, 18.569], [3.53, 0.48, 17.926], [4.515, 2.762, 23.888], [9.384, 5.463, 18.094], [9.882, 1.054, 19.759], [10.001, 8.073, 19.865], [8.683, 8.028, 18.218], [4.613, 1.032, 19.692], [5.861, 2.671, 19.656], [9.91, 4.553, 19.853], [9.805, 1.017, 21.922], [3.454, 2.704, 20.277], [9.81, 8.011, 21.926], [4.562, 8.002, 21.937], [9.762, 9.766, 23.88], [5.809, 4.513, 23.521], [8.395, 6.266, 22.414], [3.388, 4.73, 18.171], [7.28, 8.014, 22.129], [6.958, 2.764, 23.941], [6.955, 9.764, 23.938], [5.878, 6.237, 20.071], [4.733, 4.391, 19.74], [9.908, 5.43, 15.221], [2.031, 1.003, 22.118], [9.764, 6.261, 23.887], [5.174, 1.074, 14.302], [8.393, 2.767, 22.41], [3.148, 9.754, 22.416], [0.726, 6.158, 19.918], [9.931, 7.001, 16.757], [9.434, 8.58, 15.495], [9.807, 4.514, 21.925], [2.036, 8.001, 22.124], [7.28, 4.52, 22.13], [2.032, 4.502, 22.119], [0.741, 0.791, 18.176], [9.766, 2.762, 23.882], [5.811, 8.01, 23.523], [3.148, 2.754, 22.411], [5.77, 2.052, 12.027], [4.075, 3.046, 12.509], [3.695, 4.107, 16.014], [8.626, 3.445, 16.491], [6.11, 7.835, 18.124], [0.876, 4.152, 14.094], [7.734, 8.716, 13.894], [3.962, 6.292, 15.748], [2.78, 3.59, 14.069], [4.955, 0.39, 16.187], [0.636, 9.762, 20.141], [6.248, 4.683, 18.131], [10.245, 2.595, 13.769], [4.112, 9.024, 15.636], [7.324, 9.757, 18.408], [0.714, 8.083, 18.199], [3.311, 8.019, 18.287], [5.67, 7.532, 15.989], [1.351, 9.448, 15.709], [6.874, 2.666, 17.739], [9.892, 10.338, 13.644], [1.421, 6.459, 16.542]]}, "structure_after_r2SCAN": {"cell_angstrom": [10.5, 10.5, 29.0], "elements": "Si O O O O Si O Si O O O O O O O O Si O O O O Si Si O Si Si Si Si O O O O O O O O O Si O O O Si Si O O O Si O Si Si Si Si O O Si O O O O O O O Si Si O O Si Si O Si O O Hf O O O Hf O O Hf O Hf Hf Hf O O O Hf Hf Hf O O O O O O O O O O O Hf O Hf Hf O O O Hf Hf O Hf O Hf O O O O O Hf Hf O O O O O Hf O O O O Hf Hf O Hf O O O O O O O Hf Hf O Zr Tm O O Zr Tm O O Zr O O O O Zr O O Tm O Tm O O", "tags": "1111100110011010000000000111011101111111110010011001101101101011000000012121111111212112121212121221222211211111112122222122211122122111222212221111111111111111111111", "positions_angstrom": [[2.699, 0.203, 11.104], [6.966, 5.322, 11.821], [5.759, 0.863, 17.847], [2.521, 9.394, 12.036], [4.034, 0.075, 10.208], [8.188, 0.898, 6.702], [1.486, 5.811, 5.053], [8.247, 4.983, 15.559], [1.02, 4.943, 12.144], [5.612, 6.841, 7.049], [10.018, 4.666, 8.312], [8.486, 3.68, 10.251], [8.801, 7.76, 12.544], [2.063, 1.444, 7.673], [8.869, 8.984, 10.169], [3.98, 1.221, 5.724], [5.26, 0.381, 6.295], [0.76, 6.857, 7.368], [5.217, 0.581, 7.896], [10.128, 4.132, 5.806], [8.543, 2.496, 7.028], [6.962, 6.324, 7.848], [1.515, 7.2, 5.962], [6.756, 0.891, 5.89], [4.861, 9.972, 9.004], [1.851, 7.931, 12.08], [9.395, 2.395, 10.264], [6.255, 1.131, 13.022], [9.312, 0.175, 5.728], [3.356, 4.229, 11.045], [9.013, 6.29, 10.414], [2.734, 1.54, 11.956], [3.102, 7.544, 6.176], [9.386, 1.528, 11.56], [7.561, 6.352, 16.266], [6.31, 7.044, 13.871], [6.274, 9.423, 9.6], [10.243, 10.063, 15.167], [1.488, 0.126, 9.987], [10.261, 1.79, 9.079], [6.752, 5.497, 9.242], [6.351, 5.48, 13.33], [1.259, 4.335, 5.766], [4.125, 8.691, 8.311], [1.564, 5.594, 9.628], [7.865, 5.227, 6.983], [2.407, 1.551, 6.043], [0.521, 7.905, 11.163], [9.418, 7.736, 11.098], [0.943, 5.465, 8.189], [9.067, 4.085, 7.061], [7.748, 9.146, 9.02], [4.97, 4.69, 13.491], [0.387, 9.993, 7.592], [9.268, 1.472, 13.233], [6.544, 10.12, 12.6], [1.448, 0.438, 5.347], [7.728, 1.62, 13.653], [7.4, 4.635, 14.261], [7.754, 7.709, 8.281], [5.636, 9.874, 19.79], [8.077, 10.421, 8.047], [7.794, 5.237, 10.466], [2.21, 5.347, 11.092], [0.643, 8.482, 5.409], [5.111, 9.277, 5.97], [0.287, 9.986, 5.969], [4.492, 8.036, 6.854], [2.027, 2.975, 5.309], [0.948, 0.635, 8.593], [1.867, 4.512, 7.269], [2.846, 6.789, 11.508], [8.116, 9.941, 22.279], [9.791, 0.954, 15.797], [4.236, 9.934, 23.766], [8.478, 3.005, 20.187], [1.77, 9.939, 18.464], [1.174, 3.612, 16.045], [8.358, 9.913, 20.059], [4.516, 8.139, 19.695], [6.481, 9.73, 15.984], [7.105, 6.428, 18.52], [0.282, 1.18, 23.376], [2.41, 7.9, 15.379], [7.001, 1.192, 21.996], [8.328, 6.454, 20.186], [1.605, 7.55, 13.643], [5.533, 1.187, 23.39], [10.286, 2.541, 16.888], [2.873, 6.425, 22.285], [3.055, 9.952, 20.114], [1.427, 9.927, 23.804], [8.306, 1.185, 18.135], [4.236, 6.429, 23.767], [3.134, 6.487, 20.16], [1.428, 6.425, 23.804], [4.899, 2.709, 16.369], [6.681, 6.441, 23.818], [1.431, 2.926, 23.803], [0.021, 3.218, 18.794], [4.286, 4.685, 21.802], [0.284, 8.178, 23.381], [4.282, 1.182, 21.804], [0.283, 4.678, 23.38], [1.972, 6.482, 18.489], [3.301, 0.624, 17.777], [4.239, 2.937, 23.759], [9.172, 5.648, 17.98], [9.638, 1.228, 19.635], [9.746, 8.245, 19.75], [8.447, 8.191, 18.095], [4.35, 1.191, 19.562], [5.603, 2.817, 19.546], [9.656, 4.722, 19.736], [9.529, 1.192, 21.792], [3.195, 2.874, 20.139], [9.533, 8.186, 21.797], [4.286, 8.177, 21.807], [9.486, 9.941, 23.75], [5.532, 4.687, 23.392], [8.119, 6.441, 22.285], [3.164, 4.897, 18.077], [7.004, 8.189, 22.0], [6.682, 2.939, 23.812], [6.678, 9.939, 23.809], [5.624, 6.411, 19.955], [4.494, 4.544, 19.631], [9.724, 5.569, 15.137], [1.755, 1.178, 21.988], [9.487, 6.436, 23.758], [5.066, 1.239, 14.154], [8.117, 2.942, 22.281], [2.872, 9.928, 22.287], [0.476, 6.31, 19.834], [9.736, 7.153, 16.662], [9.268, 8.749, 15.412], [9.53, 4.689, 21.796], [1.759, 8.176, 21.995], [7.003, 4.694, 22.001], [1.755, 4.677, 21.99], [0.527, 0.977, 18.074], [9.489, 2.937, 23.752], [5.534, 8.185, 23.394], [2.871, 2.929, 22.282], [5.745, 2.209, 11.928], [4.009, 3.079, 12.508], [3.52, 4.254, 15.957], [8.45, 3.605, 16.435], [5.872, 8.007, 18.013], [0.75, 4.313, 14.038], [7.642, 8.843, 13.774], [3.816, 6.443, 15.664], [2.645, 3.698, 14.01], [4.776, 0.537, 16.057], [0.372, 9.926, 20.001], [6.029, 4.832, 18.029], [10.135, 2.744, 13.708], [3.948, 9.176, 15.51], [7.087, 9.907, 18.304], [0.482, 8.211, 18.101], [3.066, 8.165, 18.142], [5.526, 7.68, 15.852], [1.193, 9.582, 15.702], [6.683, 2.807, 17.671], [9.858, 10.457, 13.568], [1.227, 6.588, 16.453]]}, "notes_on_the_results": {"known_limit": "Where our DFT code holds a lanthanide's 4f shell in the core, it uses pslibrary's PAW files with an added f projector. That projector was set by agreement with VASP, so a repeat in VASP isn't wholly independent. "}, "run_times": ["melt and quench of 2 cells with the learned potential PET-MAD, 64 runs (166 atoms): 2,627 to 6,850 s each on 4 vCPUs (AMD EPYC, Intel Xeon).", "r²SCAN relaxation in our DFT code, 128 runs (166 atoms): 137 to 1,995 s each on 16 vCPUs (AMD EPYC, Intel Xeon).", "HSE06 single point in our DFT code, 4 runs (166 atoms): 693 to 1,357 s each on 16 vCPUs (AMD EPYC, Intel Xeon)."]}